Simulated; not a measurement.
{"formula": "K3LiCe3S8", "space_group": "R-3m", "property": "relaxed structure and formation energy", "method": {"name": "r²SCAN+rVV10", "program": "dft", "known_error": "On compounds with a large volume per atom in our tests, it missed measured formation enthalpies by 0.06 eV per atom and volumes by 1.7% on average. Its competing phases and elements may have used any of our builds. Put on one zero, their energies agreed within 0.13 meV per atom in nine of ten, but about one magnetic run in fifty ended in another state."}, "notes": ["A learned potential took the relaxation's first steps, and DFT finished it. No distortion of lower symmetry was looked for, except any that an order of spins or orbitals brings, so the crystal may be unstable against one.", "The hull is built from a list of measured and predicted phases of these elements, in the same method. Most of those were relaxed by a learned potential and then loosely by DFT, which in a few left the potential's cell as it was.", "A label such as S1 counts that element's sites, in the structure's order.", "The formation energy is relative to bcc K, bcc Li, fcc Ce and orthorhombic S₈.", "Our list of phases has no other structure of this formula, so none was compared.", "r²SCAN leaves the 4f electron of trivalent Ce at the Fermi level, which can make an insulator a metal. A partly filled 4f shell has several states in r²SCAN, and a calculation can end in one that is up to 0.1 eV per atom above the lowest."], "caution": "Some of these results are doubtful; see the notes after them.", "values": {"formation_energy_eV_per_atom": -1.811, "energy_above_hull_meV_per_atom": 83, "cohesive_energy_eV_per_atom": 4.61, "band_gap_eV": 1.04, "gap_is_direct": false, "least_direct_gap_eV": 1.07, "density_g_per_cm3": 3.24, "volume_Å3_per_atom": 27.4, "magnetic_order": "none", "dimensions_of_bonding": 3, "is_polar": false, "nearest_neighbours_Å": {"Ce–S": 2.7, "Li–S": 2.79, "K–S": 3.14}, "neighbours": {"K": "6 S (2 at 3.14 and 4 at 3.24 Å) [KS₆ octahedron, angles 79 to 101°]", "Li": "6 S at 2.79 Å [LiS₆ octahedron, angles 83 to 97°]", "Ce": "6 S (4 at 2.70 and 2 at 2.79 Å) [CeS₆ octahedron, angles 85 to 95°]", "S1": "3 Ce at 2.79 Å and 3 K at 3.14 Å", "S2": "2 Ce at 2.70 Å, 1 Li at 2.79 Å and 2 K at 3.24 Å"}, "lowest_mixture_of_other_formulas": [{"formula": "KCeS2", "space_group": "R-3m", "share_of_atoms": 0.4, "formation_energy_eV_per_atom": -2.144, "structure_is_from": "the Materials Project"}, {"formula": "KCe2S6", "space_group": "Immm", "share_of_atoms": 0.3, "formation_energy_eV_per_atom": -1.72, "structure_is_by_analogy": true}, {"formula": "K2CeS3", "space_group": "C2/m", "share_of_atoms": 0.2, "formation_energy_eV_per_atom": -1.848, "structure_is_from": "Alexandria"}, {"formula": "Li2S", "space_group": "Fm-3m", "share_of_atoms": 0.1, "formation_energy_eV_per_atom": -1.511, "structure_is_from": "the Materials Project"}], "energy_above_that_mixture_meV_per_atom": 83}, "structure": {"cell": {"a": 8.101, "c": 21.698}, "sites": [["K", "9d", 0.5, 0, 0.5], ["Li", "3a", 0, 0, 0], ["Ce", "9e", 0.5, 0, 0], ["S", "6c", 0, 0, 0.2635], ["S", "18h", 0.1616, 0.8384, 0.6016]], "relaxed_in": "r²SCAN+rVV10", "before_relaxation": {"source": "a calculated one from the Alexandria database", "space_group": "R-3m", "cell": {"a": 8.17, "c": 22.016}, "sites": [["K", "9d", 0.5, 0, 0.5], ["Li", "3a", 0, 0, 0], ["Ce", "9e", 0.5, 0, 0], ["S", "6c", 0, 0, 0.2646], ["S", "18h", 0.1612, 0.8388, 0.6029]]}}, "notes_on_the_results": {"notes": ["Through its 6 S, Li shares edges with 6 Ce. Through its 6 S, Ce shares edges with 2 Li and 4 Ce. That count leaves out K.", "No moments survive from a start with parallel spins.", "The band gap is indirect, from the zone-boundary point k = (0, 0.5, 1) to the zone-boundary point k = (0, 0, 1.5). The least direct gap lies at the zone-boundary point k = (0, 0.5, 1). Here k is in the reciprocal axes of the conventional cell.", "At its size, the gap in r²SCAN+rVV10 is typically 20 to 40% too narrow, by our tests, and can be under half the real one.", "Its Ce comes out tetravalent, with no moment, which is doubtful in a compound without N, O, F or Cl: in our tests Ce was trivalent in all 30 such compounds that had a gap and a measured structure, though most of their formulas ask for that. So the real crystal, if it exists, may have moments on Ce, and then a narrower gap or none, whatever the method's usual error."]}, "run_times": {"relaxation_and_ground_state": ["The learned potential PET-MAD, first guess at the structure, which DFT may not use (15 atoms): 12 s on 4 vCPUs (AMD EPYC).", "r²SCAN+rVV10 single point (15 atoms, 3×3×3 k-mesh, spin-polarised): 22 s on 4 vCPUs (Intel Xeon).", "r²SCAN+rVV10 relaxation, 2 runs (15 atoms): 15 s (3×3×3 k-mesh, 5 steps) and 15 s (100 k-points, 2 steps) on 16 vCPUs (Intel Xeon).", "r²SCAN+rVV10 single point with band energies, 3 runs (15 atoms, 3×3×3 k-mesh): from 9 s (bands at 22 k-points) to 11 s (bands at 36 k-points) on 16 vCPUs (Intel Xeon), summing to 30 s.", "Together these used 18 vCPU-minutes."]}}